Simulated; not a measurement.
{"formula": "CaLaCoNbO6", "space_group": "Pc", "property": "band gap", "method": {"name": "HSE06, without phonons or spin–orbit coupling", "program": "dft", "known_error": "In our tests on 44 magnetic insulators of 3d metals, HSE06 missed the measured gap, mostly an edge of absorption, by 0.7 eV on average, and was usually too wide."}, "notes": ["Whether the gap is direct is judged in the zone of the magnetic cell, which is twice as large as the crystal's primitive cell and folds its bands.", "Excitations within a partly filled d shell can absorb light far below this gap.", "The remaining notes are on the crystal's structure and ground state.", "r²SCAN+U can choose the wrong magnetic order, or give one to a crystal that really has none."], "structure": {"cell": {"a": 5.535, "b": 5.682, "c": 9.631, "beta": 124.93}, "sites": [["Ca", "2a", 0, 0.1965, 0], ["La", "2a", 0.4733, 0.2961, 0.4967], ["Co", "2a", 0.2339, 0.2513, 0.7484], ["Nb", "2a", 0.7329, 0.2464, 0.2465], ["O", "2a", 0.0649, 0.0468, 0.2926], ["O", "2a", 0.3978, 0.4435, 0.2018], ["O", "2a", 0.4852, 0.0361, 0.6982], ["O", "2a", 0.5884, 0.2768, 0.0056], ["O", "2a", 0.8895, 0.2168, 0.4907], ["O", "2a", 0.9784, 0.4652, 0.8007]], "relaxed_in": "r²SCAN+U (U = 2.3 eV on Co)", "starting_structure": "a calculated one from the Materials Project"}, "values": {"band_gap_eV": 3.88, "gap_type": "indirect", "least_direct_gap_eV": 4.0, "sizes_of_the_largest_moments_within_atomic_spheres_μB": {"Co": 2.63}}, "ground_state": {"method": "r²SCAN+U", "program": "dft", "energy_above_hull_meV_per_atom": 0, "band_gap_eV": 3.04, "magnetic_order": "antiferromagnetic"}, "run_times": {"this_property": ["HSE06 single point with band energies (40 atoms, 12 k-points, bands at 7 k-points, spin-polarised): 4.5 min on 16 vCPUs (AMD EPYC)."]}}